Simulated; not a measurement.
{"material": "amorphous Ti₀.₈Ga₀.₂O₁.₉ on GaN", "family": "amorphous insulators on GaN and silicon carbide", "design": {"channel": "GaN", "host": "Ti", "guest": "Ga", "share": 0.2, "nitrogen": 0}, "what": "one cell of amorphous Ti₀.₈Ga₀.₂O₁.₉", "formula": "Ga8Ti32O76", "method": "Quenched from the melt with the learned potential PET-MAD, which also gave the vibrations, and relaxed with its cell in r²SCAN (our DFT code). The gap with vibrations is from one snapshot, so its difference from the gap at rest is noisy. A gap is at Γ. It passes over one filled level for every 20 anions, and up to as many empty ones that are spread over fewer than ten atoms. Our DFT code is version 0.2.0, and VASP is version 6.6.1, in our patched build r10. PET-MAD gives forces in two ways, as the gradient of its energy and by a quicker direct prediction, which needn't agree with it. This cell was quenched with the gradient, and the glasses in the method's own check against measurements with the direct forces. The optical permittivity is from r²SCAN in VASP.", "check_against_measurements": {"summary": "Barriers for holes were compared with 18 photoemission values from three groups, mostly of simple oxides on GaN. A change of insulator within one group's values was 0.63 eV off, against 1.03 eV for predicting no change, but among the metal oxides alone it was hardly better than predicting no change. Barriers for electrons failed the same check (1.6 eV off, no better than no change), and oxynitrides, the interface's own dipole and the other properties are unchecked.", "properties": {"barrier for holes": {"bar": "missed, with an error in a change of 0.63 eV, where 0.5 was allowed and predicting no change gives 1.03", "least_change_taken_as_resolved": "0.65 eV"}}, "failed": {"barrier for electrons": "an error in a change of 1.63 eV, against a bar of 0.50 and 1.60 for predicting no change"}}, "known_limit": "Against 12 measured cases on GaN and SiC, ten of this method's conduction edges were within about 0.8 eV, as often high as low. MgO's was about 3 eV too low, and that of an oxide of Al and Ti 1.5 eV too high. So a change in the barrier for electrons between insulators was no better than predicting none.", "caveats": ["By our own rule, a cell is partly crystallised if its cations' strongest Bragg peak is over half a perfect crystal's. Glassy ones have 0.15 to 0.4 of it, and some lie between.", "The hybrid's gaps of these glasses can miss those of real films by about 2 eV either way. Silica's is 9.9 eV against a measured 8.9 (Afanas'ev and Stesmans, 2000), and MgO's barriers on GaN are 2.3 eV for holes and 0.1 for electrons, against a measured 1.2 and 2.8 (Supardan and colleagues, 2019)."], "quench_ps": 14.1, "partly_crystallised": false, "density_g_cm3": 3.666, "optical_permittivity_zz": 4.472, "gap_ev": {"r2scan": 3.323, "hse06": 4.534, "dielectric_dependent_pbe0": 5.045, "dielectric_dependent_pbe0_with_vibrations": 4.775}, "cations": {"Ga": {"anions_around": 4.625, "median_bond_angstrom": 1.873}, "Ti": {"anions_around": 5.375, "median_bond_angstrom": 1.934}}, "largest_force_left_ev_angstrom": 0.04, "structure_from_learned_potential": {"lattice_angstrom": [[11.608, 0.0, 0.0], [0.0, 11.608, 0.0], [0.0, 0.0, 11.608]], "sites_fractional": [["O", 0.3604, 0.0469, 0.4221], ["O", 0.5715, 0.6807, 0.6205], ["O", 0.3613, 0.5182, 0.3532], ["O", 0.3717, 0.9878, 0.9171], ["Ti", 0.4273, 0.0388, 0.0866], ["Ti", 0.9952, 0.4527, 0.4219], ["Ga", 0.5597, 0.8103, 0.1641], ["Ti", 0.1594, 0.2557, 0.7202], ["O", 0.1225, 0.0769, 0.4573], ["O", 0.1582, 0.9392, 0.7837], ["O", 0.3582, 0.0359, 0.6981], ["Ti", 0.7661, 0.731, 0.076], ["O", 0.732, 0.1341, 0.697], ["O", 0.1102, 0.2833, 0.0886], ["Ga", 0.47, 0.316, 0.0542], ["Ti", 0.9043, 0.7015, 0.7907], ["Ga", 0.6183, 0.7766, 0.7476], ["O", 0.8093, 0.6563, 0.9343], ["O", 0.9951, 0.5607, 0.7984], ["Ti", 0.9164, 0.4552, 0.698], ["O", 0.4962, 0.1296, 0.223], ["Ti", 0.1018, 0.2036, 0.3727], ["O", 0.9123, 0.4875, 0.5519], ["Ti", 0.1631, 0.528, 0.7549], ["O", 0.718, 0.4465, 0.9921], ["O", 0.8647, 0.5025, 0.3406], ["Ti", 0.3808, 0.13, 0.8371], ["O", 0.1237, 0.9097, 0.2884], ["O", 0.5777, 0.9254, 0.7295], ["O", 0.4647, 0.266, 0.4269], ["O", 0.7752, 0.7926, 0.7259], ["O", 0.4828, 0.2462, 0.7674], ["O", 0.7715, 0.5549, 0.7294], ["Ti", 0.7307, 0.6205, 0.3543], ["O", 0.5745, 0.6601, 0.3356], ["O", 0.584, 0.6584, 0.8469], ["O", 0.272, 0.4061, 0.7635], ["O", 0.7075, 0.8214, 0.2319], ["O", 0.1279, 0.5335, 0.4544], ["Ti", 0.9975, 0.964, 0.2119], ["Ti", 0.1877, 0.671, 0.4765], ["Ti", 0.8627, 0.1823, 0.8118], ["O", 0.5571, 0.4191, 0.2996], ["Ti", 0.6268, 0.5209, 0.6345], ["O", 0.063, 0.7589, 0.4567], ["O", 0.4438, 0.4222, 0.941], ["O", 0.005, 0.2985, 0.4455], ["O", 0.196, 0.6007, 0.887], ["Ti", 0.9713, 0.2049, 0.1023], ["O", 0.3813, 0.7728, 0.7515], ["Ti", 0.4153, 0.6636, 0.3484], ["Ti", 0.4145, 0.3742, 0.3168], ["Ti", 0.9101, 0.9195, 0.9779], ["O", 0.019, 0.1413, 0.2503], ["O", 0.8929, 0.0231, 0.8433], ["O", 0.0027, 0.5851, 0.0761], ["O", 0.56, 0.0822, 0.5347], ["O", 0.0538, 0.4431, 0.2553], ["Ti", 0.4031, 0.6644, 0.6458], ["Ga", 0.6309, 0.3583, 0.4311], ["O", 0.308, 0.9743, 0.1601], ["Ti", 0.0198, 0.9823, 0.7449], ["O", 0.4329, 0.1754, 0.9912], ["Ti", 0.4341, 0.3993, 0.7919], ["O", 0.3724, 0.7072, 0.4976], ["O", 0.652, 0.0244, 0.3266], ["O", 0.0706, 0.3911, 0.6991], ["O", 0.7947, 0.7395, 0.4324], ["Ti", 0.4918, 0.1121, 0.3933], ["O", 0.9901, 0.0448, 0.0617], ["O", 0.9434, 0.8444, 0.1234], ["O", 0.4177, 0.7771, 0.2247], ["Ti", 0.1885, 0.3782, 0.1819], ["Ti", 0.7515, 0.9077, 0.3578], ["O", 0.5442, 0.9454, 0.0866], ["O", 0.4546, 0.5107, 0.6667], ["Ga", 0.8486, 0.8065, 0.5778], ["O", 0.7956, 0.616, 0.1916], ["O", 0.6305, 0.353, 0.5907], ["O", 0.3636, 0.3465, 0.1665], ["O", 0.2224, 0.2951, 0.321], ["Ti", 0.6917, 0.5547, 0.8788], ["Ga", 0.2786, 0.0565, 0.5572], ["Ti", 0.9174, 0.4992, 0.1801], ["Ga", 0.3147, 0.9081, 0.7884], ["Ti", 0.0855, 0.9152, 0.4721], ["Ti", 0.2552, 0.8334, 0.2126], ["O", 0.6164, 0.2787, 0.1075], ["O", 0.2434, 0.194, 0.8419], ["O", 0.768, 0.8777, 0.9962], ["O", 0.6111, 0.4313, 0.7842], ["Ti", 0.1496, 0.6228, 0.0366], ["O", 0.9539, 0.7099, 0.6462], ["O", 0.9772, 0.8245, 0.8641], ["Ti", 0.6557, 0.0129, 0.6287], ["O", 0.8981, 0.9548, 0.3356], ["O", 0.2309, 0.2076, 0.5981], ["O", 0.1971, 0.7665, 0.0886], ["O", 0.8822, 0.3559, 0.1267], ["O", 0.2303, 0.6212, 0.6436], ["Ga", 0.6503, 0.2742, 0.7328], ["O", 0.702, 0.2453, 0.3466], ["O", 0.6195, 0.7006, 0.0663], ["O", 0.2145, 0.9027, 0.5489], ["O", 0.2262, 0.5165, 0.114], ["Ti", 0.7528, 0.2992, 0.0222], ["O", 0.9151, 0.2365, 0.9491], ["O", 0.7115, 0.2299, 0.8844], ["Ti", 0.6685, 0.1626, 0.2239], ["O", 0.744, 0.9245, 0.5264], ["O", 0.9742, 0.9324, 0.5977], ["O", 0.247, 0.7152, 0.3289], ["O", 0.0274, 0.1487, 0.7332], ["O", 0.8444, 0.321, 0.7291], ["O", 0.6794, 0.5187, 0.4767], ["O", 0.7967, 0.1581, 0.1319]]}, "structure_after_r2scan": {"lattice_angstrom": [[11.282, -0.231, -0.218], [-0.231, 11.689, -0.399], [-0.218, -0.399, 11.376]], "sites_fractional": [["O", 0.3762, 0.9432, 0.3879], ["O", 0.5679, 0.6911, 0.615], ["O", 0.345, 0.492, 0.322], ["O", 0.3617, 0.9921, 0.9002], ["Ti", 0.4331, 0.0212, 0.0615], ["Ti", 0.9791, 0.4438, 0.4123], ["Ga", 0.5517, 0.7821, 0.136], ["Ti", 0.1586, 0.272, 0.7161], ["O", 0.1518, 0.0505, 0.4694], ["O", 0.1529, 0.944, 0.7614], ["O", 0.3533, 0.027, 0.6722], ["Ti", 0.7994, 0.7575, 0.0925], ["O", 0.7288, 0.1592, 0.6904], ["O", 0.1283, 0.296, 0.1101], ["Ga", 0.4768, 0.3044, 0.0656], ["Ti", 0.898, 0.7069, 0.7762], ["Ga", 0.6034, 0.8006, 0.7498], ["O", 0.8231, 0.6699, 0.9467], ["O", 0.0053, 0.5819, 0.7829], ["Ti", 0.907, 0.4586, 0.6923], ["O", 0.5111, 0.112, 0.2055], ["Ti", 0.1377, 0.2094, 0.417], ["O", 0.87, 0.4292, 0.5377], ["Ti", 0.1642, 0.5377, 0.7506], ["O", 0.7771, 0.4596, 0.0346], ["O", 0.8419, 0.4962, 0.3295], ["Ti", 0.3889, 0.1321, 0.8223], ["O", 0.1276, 0.909, 0.2839], ["O", 0.5803, 0.9514, 0.7281], ["O", 0.3632, 0.1759, 0.3865], ["O", 0.7665, 0.8037, 0.726], ["O", 0.4854, 0.2586, 0.7638], ["O", 0.7849, 0.5672, 0.7324], ["Ti", 0.7238, 0.6162, 0.3582], ["O", 0.5682, 0.6271, 0.3087], ["O", 0.6024, 0.6642, 0.8266], ["O", 0.2696, 0.41, 0.7655], ["O", 0.6964, 0.8298, 0.2166], ["O", 0.0874, 0.5456, 0.4798], ["Ti", 0.01, 0.9813, 0.2133], ["Ti", 0.1728, 0.6866, 0.4677], ["Ti", 0.8676, 0.1923, 0.8197], ["O", 0.54, 0.3577, 0.3849], ["Ti", 0.6279, 0.5467, 0.6668], ["O", 0.0343, 0.753, 0.4186], ["O", 0.4406, 0.4136, 0.9631], ["O", 0.0117, 0.2907, 0.4353], ["O", 0.2165, 0.6064, 0.8895], ["Ti", 0.9942, 0.2133, 0.1226], ["O", 0.4007, 0.7844, 0.7469], ["Ti", 0.4028, 0.6364, 0.3284], ["Ti", 0.3936, 0.3285, 0.3372], ["Ti", 0.8957, 0.936, 0.9654], ["O", 0.0508, 0.1358, 0.263], ["O", 0.8749, 0.0332, 0.8364], ["O", 0.0089, 0.5697, 0.0619], ["O", 0.5359, 0.0892, 0.5163], ["O", 0.0563, 0.4722, 0.2594], ["Ti", 0.4014, 0.6598, 0.6399], ["Ga", 0.693, 0.3786, 0.4639], ["O", 0.3166, 0.9699, 0.1513], ["Ti", 0.011, 0.9901, 0.7409], ["O", 0.4584, 0.166, 0.9791], ["Ti", 0.4349, 0.4054, 0.8084], ["O", 0.3703, 0.6787, 0.4838], ["O", 0.6616, 0.0345, 0.3309], ["O", 0.0629, 0.3978, 0.6977], ["O", 0.7754, 0.758, 0.4249], ["Ti", 0.4713, 0.0686, 0.3629], ["O", 0.9951, 0.0485, 0.0631], ["O", 0.9368, 0.85, 0.1124], ["O", 0.4151, 0.7549, 0.2117], ["Ti", 0.1971, 0.4145, 0.2088], ["Ti", 0.7517, 0.9156, 0.3555], ["O", 0.5234, 0.9036, 0.0498], ["O", 0.4529, 0.5197, 0.6864], ["Ga", 0.827, 0.8167, 0.5779], ["O", 0.8216, 0.6441, 0.1995], ["O", 0.6419, 0.3821, 0.6177], ["O", 0.3692, 0.316, 0.1789], ["O", 0.2154, 0.3256, 0.347], ["Ti", 0.684, 0.5806, 0.9312], ["Ga", 0.2946, 0.9907, 0.5211], ["Ti", 0.9034, 0.5072, 0.1602], ["Ga", 0.3082, 0.9055, 0.767], ["Ti", 0.0603, 0.903, 0.4544], ["Ti", 0.2673, 0.8378, 0.2182], ["O", 0.6292, 0.2981, 0.1332], ["O", 0.2554, 0.1994, 0.8282], ["O", 0.7543, 0.8793, 0.9887], ["O", 0.6144, 0.4516, 0.8233], ["Ti", 0.1597, 0.6208, 0.037], ["O", 0.9387, 0.7144, 0.629], ["O", 0.9724, 0.8465, 0.8528], ["Ti", 0.6419, 0.0372, 0.6187], ["O", 0.911, 0.9555, 0.3423], ["O", 0.2062, 0.242, 0.5764], ["O", 0.1922, 0.7698, 0.0907], ["O", 0.9003, 0.3398, 0.1618], ["O", 0.2291, 0.6305, 0.6449], ["Ga", 0.6602, 0.2999, 0.7527], ["O", 0.7429, 0.2613, 0.3645], ["O", 0.628, 0.6647, 0.0568], ["O", 0.201, 0.85, 0.5321], ["O", 0.2487, 0.5275, 0.1155], ["Ti", 0.7676, 0.2995, 0.0453], ["O", 0.9254, 0.2364, 0.9654], ["O", 0.7115, 0.2392, 0.8994], ["Ti", 0.6799, 0.1759, 0.2412], ["O", 0.7323, 0.9413, 0.5253], ["O", 0.9626, 0.9335, 0.589], ["O", 0.2356, 0.7028, 0.32], ["O", 0.0204, 0.1584, 0.7377], ["O", 0.8443, 0.3427, 0.7648], ["O", 0.6842, 0.5436, 0.4917], ["O", 0.7933, 0.1512, 0.1379]]}, "run_times": ["r²SCAN and HSE06 on the channel's crystal in our DFT code (4 atoms): 11 s on 16 vCPUs (Intel Xeon).", "melt and quench of the insulator on the channel with PET-MAD, 10 runs (293 atoms): 1,425 to 4,630 s each on 16 vCPUs (AMD EPYC).", "r²SCAN relaxation of the stack in our DFT code, 10 runs (383 atoms): 348 to 1,400 s each on 16 vCPUs (AMD EPYC, Intel Xeon).", "melt, quench and vibrations of the glass with PET-MAD, on its energy's gradient, 6 runs (116 atoms): 4,272 to 4,612 s each on 4 vCPUs (AMD EPYC).", "r²SCAN relaxation of the glass in our DFT code, 6 runs (116 atoms): 158 to 660 s each on 16 vCPUs (AMD EPYC).", "levels of the glass in our DFT code, once with HSE06 and twice with dielectric-dependent PBE0, 6 runs (116 atoms): 365 to 1,112 s each on 16 vCPUs (AMD EPYC, Intel Xeon)."]}